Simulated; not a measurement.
{"formula": "Mg7Si4O14(OH)2", "space_group": "C2", "property": "the elastic constants, and the bulk, shear and Young's moduli", "method": {"name": "small strains, starting from the crystal as relaxed in BEEF-vdW", "program": "VASP 6.6.1", "run_in": "BEEF-vdW", "as_run": ["VASP strained the relaxed crystal, in BEEF-vdW."], "by_quantity": ["elastic constant C₁₁, elastic constant C₁₂, elastic constant C₁₃, elastic constant C₃₃, elastic constant C₄₄, elastic constant C₆₆: BEEF-vdW; in the model cell's axes, which needn't be the real crystal's"], "in_general": "The cell is strained slightly along each independent direction, its atoms are relaxed, and the elastic constants are read from the stresses, in the ground state's own method and magnetic order. The moduli are Hill's means for a dense polycrystal at 0 K. They say how a perfect crystal gives at first, and nothing of when it yields or breaks. Our DFT code, VASP or ABINIT gives the forces and stresses, and our own scripts fit the constants to them. Outside our DFT code they also relax the atoms, and they correct VASP's stress for its cutoff.", "caveats": ["Real hydrous wadsleyite has its Mg vacancies mostly on one site, at random, with H on the O beside them. This is an ordered model of it."]}, "notes": ["VASP strained the relaxed crystal, in BEEF-vdW."], "values": {"bulk_modulus_in_GPa": 128, "shear_modulus_in_GPa": 84, "Young's_modulus_in_GPa": 207}, "structure": {"cell": {"a": 10.358, "b": 11.763, "c": 5.74, "beta": 126.4}, "sites": [["Mg", "2a", 0, 0, 0], ["Mg", "2a", 0, 0.2702, 0], ["Mg", "2b", 0, -0.0087, 0.5], ["Mg", "4c", 0.2183, 0.6354, 0.9773], ["Mg", "4c", 0.2254, 0.3791, -0.0559], ["H", "4c", 0.065, 0.1673, 0.4071], ["Si", "4c", 0.1379, 0.5066, 0.3822], ["Si", "4c", 0.1352, 0.762, 0.39], ["O", "4c", 0.0118, 0.4027, 0.2525], ["O", "4c", 0.006, 0.8688, 0.2551], ["O", "4c", 0.0197, 0.1288, 0.7703], ["O", "4c", 0.0366, 0.634, 0.2897], ["O", "4c", 0.2484, 0.5085, 0.2598], ["O", "4c", 0.2508, 0.5097, 0.7421], ["O", "4c", 0.2406, 0.7555, 0.2644], ["O", "4c", 0.2478, 0.761, 0.7494]], "relaxed_in": "BEEF-vdW", "starting_structure": "a guess, made by putting two H in place of one Mg in eight in wadsleyite from the Crystallography Open Database"}, "notes_on_the_results": {"notes": ["Elastic constants in GPa (atoms relaxed under strains of about 1%, x along a and y in the plane of a and b): C₁₁ = 234, C₁₂ = 57.4, C₁₃ = 78.1, C₂₂ = 271, C₂₃ = 62.9, C₃₃ = 258, C₄₄ = 80.4, C₅₅ = 84.1, C₆₆ = 75.0, C₁₅ = −24.2, C₂₅ = 12.2, C₃₅ = −11.5, C₄₆ = 3.5.", "A polycrystal, by Hill's mean: bulk modulus 128 GPa, shear modulus 84.2 GPa, Young's modulus 207 GPa, Poisson's ratio 0.23."]}, "run_times": {"this_calculation": ["The learned potential PET-OMat, finite-difference Hessian to precondition DFT's relaxation, 9 runs (29 atoms): 19 to 41 s each on 4 vCPUs (AMD EPYC), summing to 4.8 min.", "VASP, BEEF-vdW relaxation in a fixed cell for the elastic constants, 9 runs (29 atoms, 75 k-points): from 4.1 min (2 steps) to 23 min (7 steps) on 32 vCPUs, summing to 95 min.", "Together these used 51 vCPU-hours."]}}